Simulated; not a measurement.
{"defect": "a dangling bond on C, backed by three Si", "passivant": "F", "place": "0.9 Å into the 4H-SiC from interface 2, the C face, (000-1), of 4H-SiC under SiO₂", "stack": "SiO₂ on the polar faces of 4H-SiC", "series": ["one dangling bond's passivants (at H186, a dangling bond on C, backed by three Si) in a stack of SiO₂ on the polar faces of 4H-SiC, by the passivant", "F on the dangling bonds in a stack of SiO₂ on the polar faces of 4H-SiC"], "model": "The clean cell has 282 atoms and is 11.1 × 11.1 Å in the plane. It repeats 15 Å of 4H-SiC and 11 Å of amorphous SiO₂, with no vacuum. In the plane the 4H-SiC has r²SCAN's lattice constant (a = 3.078 Å). The film is one small, fully bonded network of about 2.2 g/cm³, which stands in for the glass. Interface 1 has 11 Si–O bonds to the film, with one C adatom on three Si. Interface 2 has eight C–Si and three C–O bonds to the film. The cell is one of 48 networks that were annealed by switching bonds under a model of springs, with eight H atoms on chosen sorts of site. The learned potential PET-MAD relaxed the lowest, and r²SCAN chose among eight for a low energy, a clean gap, a small field in the channel and a usual density. The cell was aged until 47 anneals and pushes with PET-MAD proposed nothing that r²SCAN put 0.01 eV lower. r²SCAN then relaxed its atoms and its period. A real interface has many local structures, and this is only one.", "method": "Plane-wave PAW DFT in our DFT code, with waves that fade out about a cutoff of 510 eV and end at 561, the one k-point (¼, ¼, ¼) and 0.01 eV of Gaussian smearing. The meta-GGA r²SCAN and the screened hybrid HSE06 each relaxed all the atoms, at a fixed lattice. The learned potential PET-MAD, which knows no charge, relaxed 12 starts of the bare defect and 40 with the passivant, and proposed their forms. Rough neutral single points, and then the relaxed states' orbitals, suggested which charges could be stable with the Fermi level between about -1.6 and 4.7 eV on HSE06's scale below. No charge past ±4 was tried, nor past ±2 in a cell that differs from the clean one only by an O atom or an added H. r²SCAN relaxed the likeliest forms, and any that were built by rule, with the charge +1, 0 or −1 when bare and 0 with the passivant. In each charge that the passivated one held, it also relaxed any new form among the lowest two that another learned potential found from those forms and 32 or more distortions. For the passivated defect that search had two rounds, whose starts and forms are counted together, repeats included. The second had more and other distortions, and handed up to twice as many forms to r²SCAN. HSE06 relaxed the lowest of them, and further starts. Each charge's lowest state was then solved again with a free spin and a search for lower electronic states. A charge counts only if it stays at the defect, and its periodic images are removed by this study's own solution of Komsa and Pasquarello's model for layered dielectrics. The single points are only of the charges that HSE06 holds. So small a cell can't show a shallow level. A layer's band edges are calculated apart, in the same functional on a k-mesh, and lined up by the potential at its inner atoms. They are the bulk material's, and lack a thin layer's confinement, though a monolayer's are those of the lone sheet. A crystal's have r²SCAN's shift from spin–orbit coupling, which nothing else has, and a glass's lie in the tails of its bands. No energy has vibrations or temperature.", "known_errors": "Against 10 measured activation energies of H₂'s reaction with dangling bonds and of the H's loss, with zero-point terms, HSE06 was 0.35 eV off on average (16% of their size). That missed our marks, but beat predicting no change between like cases. The others' mean misses were: HISS 0.36 eV (17%), r²SCAN 0.39 eV (18%). At the Si and Ge of a channel, its barriers counted from H₂ in the gas were on average 0.33 eV too low (21%), and its energies to free an H atom 0.48 eV too high (18%). Some of the measured barriers count from H₂ dissolved in the oxide, which could move that first error by 0.1 eV (6%) either way. Those are all in Si, SiGe, SiC or SiO₂, and no other material's, passivant's or step's energy was checked. r²SCAN's anharmonic X–H stretches were on average 2.6% from 12 measured ones, some of them on free surfaces. That failed our check, as it did no better between like cases than predicting no change. Against 10 measured levels of dangling bonds at Si and SiC under SiO₂, HSE06 was 0.58 eV off on average (28% of the gap). That failed our check, as it did no better between like cases than predicting no change. On Si its +1/0 levels were on average 0.31 eV too low (28%), and its 0/−1 levels 0.13 eV too high (12%). On SiC those of a C adatom over a second-layer C, which may not be the measured centre, were 2.01 eV too high (62%). On the hollow site, which was tried afterwards, its +1/0 level was 0.43 eV too low (13%), and its 0/−1 level 0.92 eV too high (28%). Against 46 measured levels of main-group defects in bulk crystals, placed in the middle of such stacks' channels, HSE06 gave a value for 43, and was 0.13 eV off on average (7% of the gap). That missed our marks, but beat predicting no change between like cases. Against 24 measured levels of transition metals placed likewise, HSE06 was 0.18 eV off on average (13% of the gap). That passed our check. Against 9 measured levels in insulators, which are less surely assigned, HSE06 gave a value for 7, and was 0.54 eV off on average (8% of the insulator's calculated gap), mostly too low. That missed our marks, but beat predicting no change between like cases. Against 36 measured valence offsets at insulators, HSE06 was 0.73 eV off on average (36% of their size), mostly too low. That missed our marks, but beat predicting no change between like cases. HSE06's isotropic hyperfine couplings were a median of 22% from 9 measured ones. That missed our marks, but beat predicting no change between like cases. This stack's HSE06 barrier for holes from 4H-SiC into amorphous SiO₂, at its (0001) face, is 0.64 eV (23%) under the median of 4 laboratories' measurements, which span 1.1 eV. This stack's HSE06 barrier for electrons from the valence edge of 4H-SiC into amorphous SiO₂, at its (0001) face, is 0.72 eV (12%) under one laboratory's measurement. A 4×4 k-mesh moved r²SCAN's formation energies of seven defects by up to 0.03 eV (about 1%) in a stack on Si that is 12 Å wide, and a Si vacancy's by 0.18 eV (about 5%) in one of 11 Å. The search for forms had one round unless the method says two, and it can miss a lower one, above all in a glass. After one round, a harder search put some charge over 0.1 eV lower in r²SCAN in 18 of 70 random defects, by 0.55 eV on average (19% of those formation energies) and up to 1.3. After two, a third round did so in 8 of 50 others, by 0.47 eV on average (23% of those formation energies) and up to 1.0. A state with fewer than two unpaired electrons had our DFT code's light search for lower electronic states, and its standard one lowered none of 180 such states. In 139 defects, VASP's r²SCAN levels on the same structures differed by 0.02 eV on average (0.8% of the first layer's HSE06 gap). In 73 cases drawn at random, a wider search from another seed found a passivated form over 0.1 eV lower in r²SCAN for 21, by up to 3.44 eV (74% of its binding energy). In 69 cases, VASP's r²SCAN binding energy on the same structures differed by 0.03 eV on average (0.5%).", "notes": ["The stack was built round an H atom at this site, so a larger passivant may have less room than one that was there as the insulator grew.", "In each charge the search preferred forms in which the passivant stays as a cap on that atom. One with other bonds can be lower.", "The lone interstitial: In HSE06's charge +1 it brings the new bonds Si87–F283 and C102–F283. In HSE06's charge −1 it brings the new bonds Si113–F283, Si116–F283 and Si117–F283.", "Bare: At a level outside the gap of 4H-SiC, one of the two charges would in time give its carrier to those bands. It stays at the defect here, since this thin cell's gap is wider or its own atoms hold it.", "With the passivant: No other charge was run, as no form had an orbital at the defect that could take one in that range. This cell can't show a shallow level.", "The interstitial F that some binding energies count from isn't at the named place in every charge. In HSE06 its charge −1 lies 5.1 Å into the 4H-SiC."], "conventions": "Edges, levels and orbitals count from each functional's own valence edge of 4H-SiC, where that layer comes nearest to the bare defect, though a lone interstitial inside that layer counts from the edge at its own place. A built-in field makes that edge vary with depth, which moves any energy that changes the charge. A binding energy is what it takes to remove the passivant, and a reaction energy is negative where passivation gives energy off. An energy at an edge or at mid-gap has the Fermi level there in 4H-SiC, and each defect in its lowest held charge. Atoms keep their numbers in the clean stack, added ones follow those, and z runs across the layers. Each near atom is at its periodic image nearest the defect, so a bond may cross the cell's edge. An IAO charge is an atom's charge in our DFT code's intrinsic atomic orbitals.", "band_edges_eV": {"HSE06": {"4H-SiC": {"valence": 0.0, "conduction": 3.13}, "amorphous SiO₂": {"valence": -2.36, "conduction": 5.11}}, "HISS": {"4H-SiC": {"valence": 0.0, "conduction": 3.67}, "amorphous SiO₂": {"valence": -2.67, "conduction": 5.87}}, "TASK": {"4H-SiC": {"valence": 0.0, "conduction": 2.96}, "amorphous SiO₂": {"valence": -2.12, "conduction": 6.38}}, "r²SCAN": {"4H-SiC": {"valence": 0.0, "conduction": 2.6}, "amorphous SiO₂": {"valence": -1.92, "conduction": 4.44}}, "G₀W₀ from HSE06, in the bulk crystal, on HSE06's scale, with no like correction to the defect's levels": {"known_error": "G₀W₀'s edges aren't shown to be better than the hybrids'. It has no vertex terms or vibrations, its gap of Si is 1.41 eV, or 26% over the 1.12 measured at room temperature, and a start from r²SCAN made seven crystals' gaps 6 to 15% narrower.", "4H-SiC": {"valence": -0.68, "conduction": 3.01}}}, "binding_energy_eV": {"against a free F atom": {"with both in charge 0": {"HSE06": 3.33, "HISS": 3.35, "r²SCAN": 3.41}, "at the valence edge": {"HSE06": 3.33, "HISS": 3.35, "r²SCAN": 3.41}, "at mid-gap": {"HSE06": 3.33, "HISS": 3.35, "r²SCAN": 3.41}, "at the conduction edge": {"HSE06": 2.06, "HISS": 1.94, "r²SCAN": 2.3}}, "against interstitial F, as found at one place 7.3 Å into the 4H-SiC": {"at the valence edge, where HSE06 gives that the charge +1": {"HSE06": 3.11, "r²SCAN": 3.37}, "at mid-gap, where HSE06 gives that the charge −1": {"HSE06": 3.74, "r²SCAN": 3.44}, "at the conduction edge, where HSE06 gives that the charge −1": {"HSE06": 0.9, "r²SCAN": 1.03}}}, "reaction_energy_at_mid-gap_eV": {"exchanging atoms with F₂ molecules": {"HSE06": -2.56, "HISS": -2.7, "r²SCAN": -2.56}, "from HF, giving off 1/2 H₂": {"HSE06": 0.35, "HISS": 0.34, "r²SCAN": 0.26}}, "effect on the gap of 4H-SiC": {"bare, it has a deep level in the gap; with the passivant, it is neutral across the gap": ["HSE06", "HISS", "r²SCAN"]}, "lowest_held_charges_as_the_Fermi_level_rises_through_that_gap": {"bare": {"HSE06": ["0", "−1"], "HISS": ["0", "−1"], "TASK": ["0", "−1"], "r²SCAN": ["0", "−1"]}, "passivated": {"HSE06": ["0"], "HISS": ["0"], "r²SCAN": ["0"]}}, "charge_transition_levels_eV": {"bare": {"+1/0": {"HSE06": -0.1, "HISS": -0.06, "TASK": -0.25}, "0/−1": {"HSE06": 1.86, "HISS": 2.27, "TASK": 1.53, "r²SCAN": 1.49}}, "passivated": "No deep level was found."}, "agreement_of_the_functionals": {"spread_of_the_binding_energy_at_mid-gap": "0.08 eV, or 2% of HSE06's binding energy", "all_give_the_reaction_with_the_elements_one_sign": true, "all_give_one_effect_on_the_gap": true}, "bare_at_mid-gap_in_HSE06": [{"charge": "0", "net_spin_moment_mu_B": 1, "atoms": [{"atom": "C12", "bonds_angstrom": {"Si27": 1.838, "Si29": 1.843, "Si26": 1.844}, "bond_angles_degrees": [114.8, 115.4, 116.7], "iao_charge": -0.83, "iao_charge_in_the_clean_stack": -1.0}], "largest_move_of_a_host_atom_angstrom": {"within 5 Å": 0.14, "beyond": 0.04}, "hirshfeld_spins": {"C12": 0.6}, "hyperfine_couplings_MHz": [{"atom": "C12", "isotope": "C-13", "isotropic": 98.8, "principal_values": [33.4, 33.5, 229.6]}, {"atom": "Si29", "isotope": "Si-29", "isotropic": 34.2, "principal_values": [33.0, 33.4, 36.2]}, {"atom": "Si27", "isotope": "Si-29", "isotropic": 32.4, "principal_values": [31.2, 31.8, 34.1]}, {"atom": "Si26", "isotope": "Si-29", "isotropic": 31.9, "principal_values": [30.8, 31.2, 33.8]}], "localised_orbitals": [{"eV": 2.34, "spin": "down", "filling": 0.0, "share_on_the_near_atoms": 0.86, "largest_shares": {"C12": 0.55}}], "included_correction_for_periodic_images_eV": 0.0}], "passivated_in_HSE06": [{"charge": "0", "net_spin_moment_mu_B": 0, "atoms": [{"atom": "F283", "bonds_angstrom": {"C12": 1.423}, "iao_charge": -0.31}, {"atom": "C12", "bonds_angstrom": {"F283": 1.423, "Si27": 1.87, "Si29": 1.89, "Si26": 1.89}, "bond_angles_degrees": [98.6, 107.1, 110.4, 112.6, 113.2, 113.8], "iao_charge": -0.51, "iao_charge_in_the_clean_stack": -1.0}], "new_bonds_angstrom": {"C12–F283": 1.42}, "largest_move_of_a_host_atom_angstrom": {"within 5 Å": 0.29, "beyond": 0.11}, "included_correction_for_periodic_images_eV": 0.0, "near_atoms_angstrom": {"F283": [-0.11, 0.05, -0.7], "C12": [0.11, -0.05, 0.7], "Si27": [-1.17, 1.19, 1.27], "Si26": [-0.33, -1.82, 1.2], "Si29": [1.88, 0.45, 1.14], "O233": [1.98, 0.23, -1.94], "C5": [-0.66, 2.83, 0.51], "O237": [-2.22, -0.49, -1.93], "C11": [-2.85, 0.67, 0.6], "O228": [-0.49, -2.37, -1.88], "Si209": [-1.99, -1.99, -1.39], "Si213": [-0.65, 2.75, -1.4], "Si206": [-2.86, 0.8, -1.26], "O263": [0.51, 2.21, -2.36], "O266": [-2.08, 2.1, -1.8], "C42": [-1.16, 1.16, 3.13], "Si210": [1.31, 1.06, -3.13], "C41": [-0.31, -1.81, 3.08], "C44": [1.84, 0.43, 3.05]}}], "binding_energy_in_a_second_code_eV": {"about": "r²SCAN single points on the same structures, against a free F atom, with both cells in charge 0 and no correction for their images.", "VASP 6.6.1": 3.4, "our DFT code": 3.41}, "run_times": ["r²SCAN relaxation in our DFT code, 21 runs (281 to 283 atoms): 48 to 375 s each on 16 vCPUs (AMD EPYC, AMD EPYC 9755, Intel Xeon, Intel Xeon 6975P-C).", "search of the defect's forms with the learned potential PET-MAD, 5 runs (281 to 283 atoms): 208 to 453 s each on 16 vCPUs (AMD EPYC, Intel Xeon).", "r²SCAN single point with a search for lower states in our DFT code, 9 runs (281 to 283 atoms): 100 to 753 s each on 16 vCPUs (AMD EPYC, AMD EPYC 9755, Intel Xeon, Intel Xeon 6975P-C).", "r²SCAN rough single points on the proposed forms in our DFT code, 9 runs (281 to 283 atoms): 27 to 239 s each on 16 vCPUs (AMD EPYC, Intel Xeon, Intel Xeon 6975P-C).", "HSE06 relaxation in our DFT code, 8 runs (281 to 283 atoms): 221 to 1,513 s each on 16 vCPUs (AMD EPYC, AMD EPYC 9755, Intel Xeon, Intel Xeon 6975P-C, Intel Xeon Platinum 8488C).", "HSE06 single point with a search for lower states in our DFT code (282 atoms): 29 s on one H200.", "HSE06 single point with a search for lower states in our DFT code, 7 runs (281 to 283 atoms): 479 to 1,158 s each on 32 vCPUs (AMD EPYC, AMD EPYC 9755, Intel Xeon).", "HISS single point with a search for lower states in our DFT code, 4 runs (281 to 282 atoms): 916 to 1,212 s each on 32 vCPUs (AMD EPYC 9755, Intel Xeon).", "HISS single point with a search for lower states in our DFT code (282 atoms): 53 s on one H200.", "TASK single point with a search for lower states in our DFT code, 4 runs (281 to 282 atoms): 84 to 420 s each on 16 vCPUs (AMD EPYC, AMD EPYC 9755, AMD EPYC 9R45, Intel Xeon 6975P-C).", "relaxations with a learned potential, and not DFT, 8 runs (282 to 283 atoms): 6 to 15 s each on one shared H100."]}